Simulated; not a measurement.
{"formula": "GdHTe", "space_group": "P-6m2", "property": "effective masses", "method": {"name": "r²SCAN without spin–orbit coupling or phonons, as the bare bands' conductivity masses, averaged over each edge's carriers at 300 K", "program": "The DFT code and BoltzTraP2 26.3.1", "known_error": "We have no test on magnets, whose masses depend strongly on the functional."}, "notes": ["A carrier's mass is the harmonic mean over directions.", "The distance to the next band is the least at one k-point, among the states within 0.1 eV of the edge.", "Spin–orbit coupling on its heavy atoms can change the masses markedly.", "The moments are held in their order, which a real crystal may have lost at 300 K. Another order, even of nearly the same energy, can halve or double a heavy mass.", "The remaining notes are on the crystal's structure and ground state.", "The gap in r²SCAN is typically 20 to 30% too narrow, by our tests.", "With spin–orbit coupling a gap in r²SCAN is usually too narrow, so it needn't be nearer the real one than the gap without.", "r²SCAN can choose the wrong magnetic order, or give one to a crystal that really has none."], "caution": "Some of these results are doubtful; see the notes after them.", "structure": {"cell": {"a": 4.044, "c": 4.265}, "sites": [["Gd", "1a", 0, 0, 0], ["H", "1c", "1/3", "2/3", 0], ["Te", "1f", "2/3", "1/3", 0.5]], "relaxed_in": "r²SCAN", "starting_structure": "a calculated one, made by putting other elements into a structure from the Materials Project or the Crystallography Open Database and relaxing it with the learned potential PET-OMat"}, "values": {"electron_mass_mₑ": 2.2, "electron_masses_by_direction_mₑ": {"in the ab plane": 3.1, "along c": 1.4}, "electron_density_of_states_mass_mₑ": 5.5, "effective_density_of_conduction_states_at_300_K_per_cm3": 3.2e+20, "distance_to_the_next_conduction_band_of_its_spin_eV": 0.07, "hole_mass_mₑ": 0.34, "hole_masses_by_direction_mₑ": {"in the ab plane": 0.24, "along c": 1.8}, "hole_density_of_states_mass_mₑ": 0.44, "effective_density_of_valence_states_at_300_K_per_cm3": 7.3e+18, "distance_to_the_next_valence_band_of_its_spin_eV": 0.27}, "ground_state": {"method": "r²SCAN", "program": "dft", "energy_above_hull_meV_per_atom": 0, "magnetic_order": "antiferromagnetic"}, "notes_on_the_results": {"notes": ["HSE06 puts a band edge in another valley, so the masses may differ from these.", "The magnetic cell is twice as large as the crystal's primitive cell. That folds the bands, so the next band can be the same one, brought from another wavevector."]}, "run_times": {"this_property": ["r²SCAN single point with band energies, 4 runs (6 atoms, 405 k-points, spin-polarised): from 11 s (bands at 1 k-point) to 16 s (bands at 42 k-points) on 4 vCPUs (AMD EPYC), summing to 56 s.", "r²SCAN single point with band energies, 3 runs (6 atoms, 405 k-points, spin-polarised): from 9 s (bands at 153 k-points) to 16 s (bands at 320 k-points) on 16 vCPUs (AMD EPYC), summing to 37 s.", "BoltzTraP2, band interpolation and Boltzmann transport (6 atoms, 22 bands, 285 irreducible k-points): 48 s on 4 vCPUs (Intel Xeon).", "Together these used 17 vCPU-minutes."]}}